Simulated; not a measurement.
{"material": "amorphous SiO₂/largely crystalline HfO₂ with an oxide layer of 50% Ga and 50% Zr", "family": "dipole layers between amorphous silica and largely crystalline hafnia", "design": {"dopant": "Zr", "codopant": "Ga", "share": 50}, "added_cations_1e14_per_cm2": {"Ga": 3.63, "Zr": 3.63}, "method": "Learned potentials made this structure. NEP89 quenched the two films, and PET-MAD relaxed them, and then, with every mass set to 25 u, melted the middle of the stack at 5000 K, held it at 3200 K for 4.5 ps, cooled it to 1400 K in 9 ps and then to 100 K, and relaxed it. r²SCAN at 500 eV (PAW, Γ point, dipole correction) then relaxed it for up to 12 steps, towards 0.12 eV/Å. Atoms tagged 0 stayed where the potentials put them, and those tagged 2 moved as one body. The undoped stacks' and crystalline oxides' values were calculated beforehand in the DFT code, with the same PAW files. A threshold shift is the vacuum step of a blank, which is the same stack with a layer of HfO₂, less this stack's.", "check_against_measurements": "This method missed its check: for six elements, differences between mean shifts were 0.32 V off, where 0.25 was allowed and predicting no change gives 0.44. That supports a large change's direction, and not its size. The other quantities are unchecked. No measured shift was compared for Ga. No measured shift was compared for Zr.", "limits": "There is no silicon channel, gate metal or fixed charge, and the layer was put at the interface by hand. The potentials have no explicit long-range electrostatics. PET-MAD's energies favour large dipoles more than r²SCAN's do, so it probably exaggerates differences between layers. The slab's free faces can set its gap. The melt's height is fixed by an assumed volume for each oxide, which the added thickness mostly repeats.", "note": "This is one small glass. Its step scatters from glass to glass by 0.6 to 1.2 V, depending on the layer, so only the mean of many is a prediction. A state's shares are as the DFT code divides it among the atoms, and another division would give other shares.", "zero_of_the_shifts": "The blank only adds HfO₂ to HfO₂, which should shift nothing, yet its vacuum step lies 0.26 ± 0.05 V from that of the stack with no layer, for an unknown cause. So the zero of these shifts is unsure by about that much, and those from the blank were mostly more negative than the measured ones.", "threshold_shift_of_all_cells_V": {"mean": 0.006, "standard_error": 0.062, "cells": 125, "mean_from_the_stack_with_no_layer": 0.278}, "r2SCAN": {"vacuum_step_hafnia_less_silica_eV": -1.03, "slab_gap_eV": 4.386, "highest_filled_state_shares": {"Si": 0.0, "O": 0.96, "Hf": 0.04, "Zr": 0.0, "Ga": 0.0}, "lowest_empty_state_shares": {"Si": 0.0, "O": 0.44, "Hf": 0.51, "Zr": 0.01, "Ga": 0.04}, "threshold_shift_V": -0.811, "largest_force_left_eV_per_angstrom": 0.068, "dopants": {"Ga": {"effective_coordination_number": 4.17, "oxygen_bond_angstrom": 1.868, "share_of_its_oxygens_on_Si": 0.22, "share_of_its_oxygens_on_Hf": 0.72}, "Zr": {"effective_coordination_number": 4.99, "oxygen_bond_angstrom": 2.058, "share_of_its_oxygens_on_Si": 0.5, "share_of_its_oxygens_on_Hf": 0.61}}, "Si_O_Si_bridges": 41, "oxygens_on_one_Si": 14, "O_O_bonds": 0}, "structure_from_the_learned_potentials": {"cell_angstrom": [10.5, 10.5, 29.0], "elements": "Si O O O O Si Si O O O Si O Si O O Si Si O Si Si O O O O O O O Si O O Si O O O O O O O Si O Si Si O O Si O Si O O O O Si O O O O Si O O O Si O O Si O O Si O O Si Si Si O O O O Hf O O Hf Hf O O O O O Hf O O O O O Hf O O O Hf O O O O O O Hf O O Hf Hf Hf O O O O O Hf O O Hf Hf Hf O O Hf O O Hf O O O O Hf Hf O O Hf O Hf O Hf Hf O Hf Hf O O O O Zr O Ga O O O O O Zr Ga O O Zr Ga Zr O Ga O O", "tags": "1111101001001000110101010100110100111100100110101001001000011110010110111121112112111211121211222122111121221212211111122222212121221122221222221111111111111111111111", "positions_angstrom": [[9.755, 3.403, 17.321], [5.96, 9.234, 12.83], [0.559, 9.307, 11.915], [8.634, 9.888, 12.611], [7.132, 6.215, 11.894], [1.683, 9.349, 6.037], [9.229, 6.82, 9.762], [3.358, 4.165, 8.633], [4.925, 0.256, 5.795], [8.89, 8.086, 10.71], [9.61, 0.079, 6.221], [5.833, 0.377, 8.261], [4.304, 4.004, 13.361], [0.012, 7.313, 8.913], [5.95, 8.423, 5.465], [5.747, 9.278, 8.531], [7.69, 2.482, 10.052], [0.82, 4.139, 12.602], [7.364, 8.308, 6.309], [4.829, 1.955, 10.963], [2.105, 6.207, 7.88], [8.263, 4.196, 13.269], [8.967, 1.576, 6.043], [5.736, 7.525, 17.57], [4.511, 8.769, 7.586], [5.54, 8.961, 10.097], [7.072, 8.589, 7.893], [4.584, 9.181, 5.992], [8.399, 1.494, 11.117], [1.96, 1.062, 12.191], [1.116, 0.447, 8.342], [4.776, 3.0, 12.189], [8.209, 4.13, 6.734], [3.106, 8.949, 5.314], [9.7, 7.56, 13.242], [8.665, 7.473, 17.679], [6.089, 2.352, 10.036], [5.011, 0.524, 11.628], [8.014, 2.541, 6.965], [8.266, 6.064, 8.634], [9.582, 8.695, 12.09], [0.682, 6.831, 7.509], [0.907, 7.991, 6.43], [9.964, 1.62, 13.312], [4.814, 9.375, 11.538], [1.533, 2.036, 8.327], [8.634, 1.007, 12.656], [8.243, 2.182, 8.537], [1.394, 4.924, 10.066], [2.145, 10.183, 7.349], [6.48, 2.259, 6.558], [1.777, 10.195, 11.333], [10.131, 0.107, 7.779], [10.202, 5.732, 6.853], [3.532, 6.028, 15.619], [7.892, 6.78, 6.14], [8.597, 5.654, 7.084], [3.987, 2.076, 7.367], [8.492, 9.428, 5.902], [9.655, 5.702, 11.1], [0.807, 5.3, 11.525], [3.588, 6.395, 10.145], [7.943, 3.991, 10.603], [5.31, 1.259, 6.999], [0.48, 10.253, 5.343], [3.529, 1.978, 10.001], [3.064, 2.584, 8.565], [1.263, 10.45, 9.834], [3.161, 9.381, 11.301], [2.675, 5.5, 9.2], [3.315, 6.565, 11.748], [8.13, 4.965, 11.877], [0.131, 9.436, 15.629], [1.956, 1.294, 15.171], [1.947, 9.25, 21.872], [0.32, 0.299, 20.054], [1.831, 5.261, 16.242], [8.378, 2.761, 16.645], [8.946, 9.25, 21.871], [3.795, 1.983, 16.117], [10.326, 8.551, 17.412], [3.698, 8.924, 23.685], [7.182, 7.752, 19.728], [5.398, 2.458, 17.832], [3.683, 7.882, 19.483], [1.943, 1.277, 21.671], [1.874, 6.774, 19.676], [0.216, 5.455, 20.12], [2.166, 8.488, 14.207], [5.446, 3.998, 21.871], [7.194, 10.484, 19.932], [8.947, 4.002, 21.874], [7.138, 9.041, 18.082], [5.207, 5.106, 18.131], [3.696, 1.231, 23.625], [0.195, 6.483, 23.635], [3.698, 10.362, 22.154], [2.104, 5.569, 18.138], [7.197, 6.482, 23.63], [1.948, 4.001, 21.869], [10.373, 2.346, 18.465], [5.57, 4.506, 14.224], [3.527, 0.13, 20.028], [5.496, 1.276, 19.455], [0.199, 3.672, 23.684], [0.197, 7.816, 19.287], [5.446, 7.777, 23.261], [0.196, 10.364, 22.155], [6.97, 3.91, 18.162], [7.195, 3.672, 23.686], [3.49, 2.711, 19.707], [0.196, 8.925, 23.684], [8.944, 1.278, 21.674], [7.395, 2.389, 19.428], [5.436, 6.69, 19.507], [5.317, 10.11, 18.275], [0.323, 3.835, 16.197], [8.998, 1.032, 19.487], [8.964, 6.377, 19.456], [8.946, 7.778, 23.261], [8.948, 6.529, 21.677], [3.698, 6.481, 23.633], [5.446, 2.526, 23.26], [5.444, 1.277, 21.674], [0.196, 1.231, 23.627], [1.991, 1.421, 19.452], [7.195, 8.923, 23.685], [3.679, 5.437, 20.117], [5.444, 6.525, 21.677], [7.434, 1.396, 13.684], [8.946, 2.526, 23.26], [1.946, 7.779, 23.265], [2.802, 0.843, 17.672], [7.151, 5.224, 19.872], [0.197, 5.116, 22.162], [5.447, 9.248, 21.869], [3.697, 5.115, 22.159], [7.197, 1.23, 23.631], [5.445, 6.154, 16.057], [7.197, 5.114, 22.159], [1.945, 6.529, 21.68], [1.947, 2.526, 23.257], [7.198, 10.364, 22.157], [3.696, 3.672, 23.685], [3.031, 3.597, 16.981], [4.222, 10.386, 15.434], [9.044, 10.042, 18.108], [2.241, 9.808, 15.62], [2.064, 8.848, 17.488], [0.458, 7.89, 14.5], [0.523, 6.822, 16.038], [5.647, 1.997, 15.224], [6.926, 4.751, 16.27], [4.48, 7.612, 12.151], [7.087, 9.761, 16.118], [7.215, 3.302, 14.827], [3.604, 4.225, 18.65], [3.656, 5.25, 12.589], [1.671, 6.642, 11.943], [1.286, 2.305, 13.522], [3.568, 9.466, 18.489], [6.113, 10.441, 14.659], [6.233, 7.31, 14.734], [6.187, 7.34, 12.971], [3.176, 3.277, 14.297], [9.023, 4.642, 18.177]]}, "structure_after_r2SCAN": {"cell_angstrom": [10.5, 10.5, 29.0], "elements": "Si O O O O Si Si O O O Si O Si O O Si Si O Si Si O O O O O O O Si O O Si O O O O O O O Si O Si Si O O Si O Si O O O O Si O O O O Si O O O Si O O Si O O Si O O Si Si Si O O O O Hf O O Hf Hf O O O O O Hf O O O O O Hf O O O Hf O O O O O O Hf O O Hf Hf Hf O O O O O Hf O O Hf Hf Hf O O Hf O O Hf O O O O Hf Hf O O Hf O Hf O Hf Hf O Hf Hf O O O O Zr O Ga O O O O O Zr Ga O O Zr Ga Zr O Ga O O", "tags": "1111101001001000110101010100110100111100100110101001001000011110010110111121112112111211121211222122111121221212211111122222212121221122221222221111111111111111111111", "positions_angstrom": [[9.732, 3.194, 16.988], [6.002, 9.181, 12.706], [0.528, 9.311, 11.92], [8.605, 9.851, 12.582], [7.12, 6.199, 11.709], [1.683, 9.349, 6.037], [9.214, 6.838, 9.735], [3.358, 4.165, 8.633], [4.925, 0.256, 5.795], [8.86, 8.114, 10.649], [9.61, 0.079, 6.221], [5.833, 0.377, 8.261], [4.212, 4.013, 13.279], [0.012, 7.313, 8.913], [5.95, 8.423, 5.465], [5.747, 9.278, 8.531], [7.714, 2.425, 10.046], [0.764, 4.174, 12.602], [7.364, 8.308, 6.309], [4.799, 1.889, 10.985], [2.105, 6.207, 7.88], [8.26, 4.208, 13.148], [8.967, 1.576, 6.043], [5.697, 7.364, 17.334], [4.511, 8.769, 7.586], [5.506, 8.976, 10.085], [7.072, 8.589, 7.893], [4.584, 9.181, 5.992], [8.55, 1.455, 11.031], [1.88, 1.092, 12.147], [1.116, 0.447, 8.342], [4.678, 2.999, 12.129], [8.209, 4.13, 6.734], [3.106, 8.949, 5.314], [9.67, 7.487, 13.121], [8.625, 7.251, 17.376], [6.133, 2.196, 10.138], [4.884, 0.489, 11.74], [8.014, 2.541, 6.965], [8.266, 6.064, 8.634], [9.555, 8.676, 12.039], [0.682, 6.831, 7.509], [0.907, 7.991, 6.43], [9.893, 1.587, 13.344], [4.755, 9.336, 11.52], [1.533, 2.036, 8.327], [8.639, 0.962, 12.574], [8.243, 2.182, 8.537], [1.402, 4.906, 10.066], [2.145, 10.183, 7.349], [6.48, 2.259, 6.558], [1.737, 10.206, 11.322], [10.131, 0.107, 7.779], [10.202, 5.732, 6.853], [3.529, 5.87, 15.387], [7.892, 6.78, 6.14], [8.597, 5.654, 7.084], [3.987, 2.076, 7.367], [8.492, 9.428, 5.902], [9.637, 5.692, 11.027], [0.776, 5.304, 11.498], [3.558, 6.44, 10.123], [7.93, 3.957, 10.516], [5.31, 1.259, 6.999], [0.48, 10.253, 5.343], [3.549, 1.923, 9.964], [3.064, 2.584, 8.565], [1.221, 10.427, 9.822], [3.102, 9.356, 11.264], [2.675, 5.5, 9.2], [3.255, 6.605, 11.721], [8.125, 4.959, 11.754], [0.16, 9.294, 15.403], [1.956, 1.19, 15.025], [1.921, 9.027, 21.571], [0.307, 0.105, 19.751], [1.846, 5.05, 15.945], [8.339, 2.565, 16.336], [8.919, 9.027, 21.57], [3.796, 1.845, 15.943], [10.29, 8.312, 17.125], [3.671, 8.701, 23.384], [7.164, 7.535, 19.455], [5.334, 2.273, 17.566], [3.674, 7.672, 19.244], [1.917, 1.054, 21.37], [1.837, 6.602, 19.377], [0.203, 5.239, 19.816], [2.253, 8.376, 14.057], [5.42, 3.775, 21.57], [7.184, 10.271, 19.636], [8.921, 3.779, 21.573], [7.122, 8.856, 17.827], [5.169, 4.903, 17.854], [3.67, 1.008, 23.324], [0.169, 6.26, 23.334], [3.672, 10.14, 21.853], [2.057, 5.45, 17.824], [7.17, 6.259, 23.329], [1.921, 3.779, 21.568], [10.344, 2.131, 18.122], [5.533, 4.484, 14.07], [3.492, -0.082, 19.757], [5.458, 1.072, 19.184], [0.173, 3.449, 23.383], [0.126, 7.604, 19.011], [5.42, 7.555, 22.96], [0.169, 10.142, 21.854], [6.949, 3.718, 17.905], [7.169, 3.449, 23.385], [3.518, 2.482, 19.475], [0.169, 8.703, 23.383], [8.918, 1.055, 21.373], [7.366, 2.159, 19.113], [5.412, 6.491, 19.23], [5.288, 9.902, 18.034], [0.286, 3.61, 15.822], [8.987, 0.818, 19.178], [8.955, 6.166, 19.157], [8.919, 7.555, 22.96], [8.921, 6.306, 21.376], [3.672, 6.259, 23.332], [5.42, 2.303, 22.959], [5.418, 1.054, 21.373], [0.17, 1.009, 23.326], [1.975, 1.238, 19.187], [7.168, 8.7, 23.384], [3.631, 5.228, 19.826], [5.418, 6.302, 21.376], [7.349, 1.384, 13.452], [8.92, 2.304, 22.959], [1.919, 7.556, 22.963], [2.798, 0.607, 17.431], [7.13, 5.002, 19.576], [0.17, 4.894, 21.86], [5.421, 9.025, 21.568], [3.671, 4.893, 21.858], [7.171, 1.008, 23.33], [5.446, 6.007, 15.819], [7.171, 4.891, 21.858], [1.919, 6.306, 21.379], [1.92, 2.304, 22.956], [7.171, 10.142, 21.856], [3.67, 3.45, 23.383], [2.877, 3.367, 16.848], [4.212, 10.304, 15.231], [9.032, 9.819, 17.83], [2.226, 9.702, 15.479], [2.032, 8.639, 17.292], [0.551, 7.749, 14.265], [0.536, 6.627, 15.757], [5.584, 1.957, 14.98], [6.954, 4.636, 16.068], [4.444, 7.618, 12.133], [7.058, 9.689, 15.904], [7.19, 3.228, 14.607], [3.579, 4.016, 18.418], [3.569, 5.248, 12.495], [1.607, 6.671, 11.901], [1.19, 2.307, 13.532], [3.555, 9.244, 18.254], [6.09, 10.406, 14.462], [6.288, 7.201, 14.574], [6.22, 7.306, 12.827], [3.082, 3.317, 14.237], [9.026, 4.428, 17.867]]}, "run_times": ["melt and quench of 2 cells with the learned potential PET-MAD, 64 runs (166 atoms): 2,154 to 4,766 s each on 4 vCPUs (AMD EPYC, Intel Xeon).", "r²SCAN relaxation, 128 runs (166 atoms): 99 to 749 s each on 16 vCPUs (AMD EPYC, Intel Xeon).", "HSE06 single point, 4 runs (166 atoms): 464 to 892 s each on 16 vCPUs (AMD EPYC, Intel Xeon)."]}